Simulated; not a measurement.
{"formula": "CaTe3O8", "space_group": "C2/c", "property": "refractive index and optical absorption", "method": {"name": "r²SCAN by independent particles, moved to HSE06's gap, without excitons, local fields, phonons or spin–orbit coupling", "program": "dft", "known_error": "In our tests on 54 crystals with direct gaps over 1.2 eV, it missed the refractive index measured below the gap by 3% on average, while Abbe numbers were about a quarter too high, and absorption near the edge was often only half the measured."}, "notes": ["If p, d or f levels of Te form a band edge, spin–orbit coupling mixes them, which can brighten a weak or forbidden transition, though not one that parity forbids, and can shrink the spread between polarisations.", "The onsets share the error of HSE06's gap. In our tests on 150 semiconductors to which it gave 1 to 4 eV, HSE06 missed the measured gap by 0.3 eV on average, and was up to about 1 eV too narrow in ionic ones.", "Coordinates of k are in the reciprocal axes of the conventional cell.", "The remaining notes are on the crystal's structure and ground state.", "The gap in r²SCAN is typically 20 to 30% too narrow, by our tests."], "structure": {"cell": {"a": 12.578, "b": 5.691, "c": 10.031, "beta": 115.73}, "sites": [["Ca", "4e", 0, 0.4384, 0.25], ["Te", "4a", 0, 0, 0], ["Te", "8f", 0.2162, 0.0878, 0.8581], ["O", "8f", 0.0806, 0.2178, 0.662], ["O", "8f", 0.0988, 0.242, 0.1178], ["O", "8f", 0.1047, 0.0919, 0.4078], ["O", "8f", 0.1843, 0.3955, 0.9103]], "relaxed_in": "r²SCAN", "starting_structure": "a measured one from the Crystallography Open Database"}, "values": {"refractive_index_at_long_wavelengths": 2.1, "electronic_permittivity": 4.42, "refractive_index_at_589_nm": 2.17, "refractive_index_at_589_nm_by_polarisation": {"along b": 2.09, "at 22° from c": 2.14, "at 47° from a": 2.27}, "birefringence_at_long_wavelengths": 0.159, "birefringence_at_589_nm": 0.184, "abbe_number": 22, "onset_of_direct_absorption_at_1_per_μm_eV": 3.85, "onset_above_band_gap_eV": 0.15, "onset_of_direct_absorption_at_10_per_μm_eV": 4.24, "direct_absorption_at_589_nm_per_μm": 0, "efficiency_of_an_ideal_solar_cell_0.5_μm_thick_by_direct_absorption_percent": 0.2}, "measured": ["Measured: refractive index 2.095 (carlfriesite, single crystal, at 589 nm).", "Measured: size of the birefringence 0.208 (at 589 nm, difference of the sodium-light indices of Williams and Gaines)."], "ground_state": {"method": "r²SCAN", "program": "dft", "energy_above_hull_meV_per_atom": 0, "magnetic_order": "none"}, "notes_on_the_results": {"notes": ["Every transition is moved up by 0.76 eV, which makes the least direct gap 3.76 eV, as in HSE06. The band gap in HSE06 is 3.70 eV, and without phonons nothing is absorbed between the two.", "The transition across r²SCAN's least direct gap, at the zone-boundary point k = (1, 0, 0), is forbidden or nearly so: its Kane energy 2|p|²/m is under 0.01 eV. The first transition at that point whose mean Kane energy is 1 eV or more lies 0.14 eV higher.", "Some polarisation reaches 1 per μm at 3.80 eV, and at 4.03 eV all of them do, a spread of 0.23 eV. The first polarisation lies nearly perpendicular to the bc plane and the last along b, 90° apart.", "Up to 11 eV, the mean ε₂, smoothed, has peaks of 4.0 at 5.7 eV and 5.2 at 7.7 eV.", "Spin–orbit coupling, which is left out, narrows the band gap by 0.05 eV, but hardly changes the least direct one.", "The remaining notes are on the crystal's structure and ground state.", "An estimate puts this formula's other structure higher. It rests on a stored DFT result in the DFT code's r²SCAN+rVV10, shifted by a fit to the scale of the DFT code's r²SCAN. Only the shift depends on a structure that a learned potential relaxed."]}, "run_times": {"this_property": ["HSE06 single point with band energies (24 atoms, 30 k-points, bands at 7 k-points): 3.0 min on 16 vCPUs (AMD EPYC).", "r²SCAN single point with independent-particle optics, 2 runs (24 atoms, 60 k-points): 28 s (1 k-point for the optics, 48 empty bands) and 13 min (81 empty bands) on 4 vCPUs (AMD EPYC).", "Together these used 1.7 vCPU-hours."]}}